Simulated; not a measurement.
{"formula": "ScAl2B28", "space_group": "P1", "property": "refractive index and optical absorption", "method": {"name": "r²SCAN by independent particles, moved to HSE06's gap, without excitons, local fields, phonons or spin–orbit coupling", "program": "dft", "known_error": "In our tests on 54 crystals with direct gaps over 1.2 eV, it missed the refractive index measured below the gap by 3% on average, while Abbe numbers were about a quarter too high, and absorption near the edge was often only half the measured."}, "notes": ["Coordinates of k are in the reciprocal axes of the conventional cell.", "The remaining notes are on the crystal's structure and ground state.", "In an intermetallic compound, boride, carbide or silicide of a transition metal, the gap in r²SCAN can be too wide as well as too narrow."], "caution": "Some of these results are doubtful; see the notes after them.", "structure": {"cell": {"a": 7.198, "b": 7.183, "c": 10.921, "alpha": 100.92, "beta": 102.98, "gamma": 111.59}, "sites": [["Sc", "1a", 0.0181, 0.0079, 0.0121], ["Sc", "1a", 0.4825, 0.8036, 0.6791], ["Al", "1a", 0.2327, 0.3963, 0.8365], ["Al", "1a", 0.5563, 0.0549, 0.5022], ["Al", "1a", 0.5136, 0.4142, 0.1023], ["Al", "1a", 0.7866, 0.4302, 0.3601], ["B", "1a", 0.0414, 0.3197, 0.3947], ["B", "1a", 0.0416, 0.1821, 0.241], ["B", "1a", 0.0478, 0.4448, 0.2651], ["B", "1a", 0.1194, 0.7719, 0.518], ["B", "1a", 0.1206, 0.0101, 0.4886], ["B", "1a", 0.125, 0.7848, 0.6849], ["B", "1a", 0.1304, 0.0337, 0.7628], ["B", "1a", 0.1336, 0.1713, 0.6393], ["B", "1a", 0.2001, 0.1768, 0.3971], ["B", "1a", 0.2014, 0.3765, 0.0225], ["B", "1a", 0.2038, 0.6029, 0.4327], ["B", "1a", 0.2093, 0.6347, 0.769], ["B", "1a", 0.2143, 0.3734, 0.1858], ["B", "1a", 0.2343, 0.802, 0.0493], ["B", "1a", 0.2749, 0.0149, 0.6488], ["B", "1a", 0.2953, 0.4386, 0.5119], ["B", "1a", 0.3, 0.1801, 0.9248], ["B", "1a", 0.3004, 0.2032, 0.2634], ["B", "1a", 0.3052, 0.4432, 0.6726], ["B", "1a", 0.3088, 0.6326, 0.2996], ["B", "1a", 0.38, 0.6509, 0.0551], ["B", "1a", 0.3805, 0.7813, 0.9311], ["B", "1a", 0.3872, 0.0292, 0.0133], ["B", "1a", 0.386, 0.0377, 0.1798], ["B", "1a", 0.3891, 0.8032, 0.2094], ["B", "1a", 0.462, 0.364, 0.4306], ["B", "1a", 0.4674, 0.6258, 0.4543], ["B", "1a", 0.4686, 0.4874, 0.3043], ["B", "1a", 0.5417, 0.19, 0.7404], ["B", "1a", 0.5444, 0.3293, 0.8952], ["B", "1a", 0.5458, 0.4498, 0.7659], ["B", "1a", 0.6218, 0.0111, 0.9883], ["B", "1a", 0.6247, 0.7768, 0.0179], ["B", "1a", 0.6262, 0.7855, 0.1856], ["B", "1a", 0.6305, 0.1659, 0.143], ["B", "1a", 0.6311, 0.033, 0.2651], ["B", "1a", 0.7024, 0.1842, 0.8966], ["B", "1a", 0.7047, 0.3797, 0.5245], ["B", "1a", 0.7097, 0.6098, 0.9352], ["B", "1a", 0.7141, 0.6397, 0.2744], ["B", "1a", 0.7166, 0.3803, 0.685], ["B", "1a", 0.7342, 0.8032, 0.5493], ["B", "1a", 0.7763, 0.0126, 0.1489], ["B", "1a", 0.7997, 0.4462, 0.0161], ["B", "1a", 0.8033, 0.1827, 0.4258], ["B", "1a", 0.806, 0.2153, 0.7633], ["B", "1a", 0.8097, 0.637, 0.8014], ["B", "1a", 0.8131, 0.4403, 0.1755], ["B", "1a", 0.8799, 0.6488, 0.5597], ["B", "1a", 0.8774, 0.7854, 0.4352], ["B", "1a", 0.8896, 0.0348, 0.513], ["B", "1a", 0.8888, 0.0458, 0.6797], ["B", "1a", 0.8877, 0.8093, 0.71], ["B", "1a", 0.9641, 0.3738, 0.932], ["B", "1a", 0.9694, 0.6314, 0.9583], ["B", "1a", 0.971, 0.4968, 0.8016]], "relaxed_in": "r²SCAN", "starting_structure": "a guess, made by putting other elements into another crystal's structure, and relaxing or resizing it with learned potentials"}, "values": {"refractive_index_at_long_wavelengths": 3.67, "electronic_permittivity": 13.5, "refractive_index_at_589_nm": 3.25, "refractive_index_at_589_nm_by_polarisation": {"at 51° from c": 2.96, "at 39° from c": 3.33, "at 12° from a": 3.43}, "birefringence_at_long_wavelengths": 0.521, "birefringence_at_589_nm": 0.47, "abbe_number": null, "onset_of_direct_absorption_at_1_per_μm_eV": 0.77, "onset_above_band_gap_eV": 0.12, "onset_of_direct_absorption_at_10_per_μm_eV": 0.87, "direct_absorption_at_589_nm_per_μm": 11, "efficiency_of_an_ideal_solar_cell_0.5_μm_thick_by_direct_absorption_percent": 19.4}, "ground_state": {"method": "r²SCAN", "program": "dft", "energy_above_hull_meV_per_atom": 0, "magnetic_order": "none"}, "notes_on_the_results": {"notes": ["Every transition is moved up by 0.32 eV, which makes the least direct gap 0.76 eV, as in HSE06. The band gap in HSE06 is 0.65 eV, and without phonons nothing is absorbed between the two. The calculated cell is nearly 2 copies of a smaller one, whose bands it folds together, so the least direct gap here may be an indirect gap of that smaller cell.", "The transition across r²SCAN's least direct gap, at a point near k = (0.41, 0.05, −0.34) in this cell's folded zone, is weak: its Kane energy 2|p|²/m is 0.17 eV, as a mean over polarisations. No transition at that point up to 3.0 eV higher has a mean Kane energy of 1 eV.", "The polarisations' onsets lie close together: their spread, from where one reaches 1 per μm to where all do, is 0.05 eV.", "Up to 8 eV, the mean ε₂, smoothed by 0.1 eV, has a peak of 11 at 1.0 eV.", "Light of 589 nm lies above the direct gap, so the index there is the real part of a complex one, which we haven't tested and which can change fast with the wavelength. The mean index rises by 0.1368 from 656 to 486 nm, for an Abbe number of 16.4, which doesn't count, since the crystal absorbs at or near those wavelengths.", "Sunlight (AM1.5G) offers 61.1 mA/cm² above the band gap of 0.65 eV, of which a film 500 nm thick on a mirror, with no reflection at its front, absorbs 56.2 by direct transitions. With only the radiative loss of a perfect absorber with that gap, a film's efficiency would be 19.4%.", "The onsets share the error of HSE06's gap. In our tests on 27 semiconductors to which it gave under 1 eV, HSE06 missed the measured gap by 0.2 eV on average.", "The remaining notes are on the crystal's structure and ground state.", "The crystal's relaxation moved far from the starting structure."]}, "run_times": {"this_property": ["HSE06 single point with band energies (62 atoms, 36 k-points, bands at 11 k-points): 81 s on 32 vCPUs (AMD EPYC).", "r²SCAN single point with independent-particle optics (62 atoms, 75 k-points, 243 bands, k·p interpolation between the k-points): 1.9 min on 16 vCPUs (AMD EPYC).", "r²SCAN single point with independent-particle optics (62 atoms, 75 k-points, 1 k-point for the optics, 78 empty bands): 57 s on 16 vCPUs (AMD EPYC).", "Together these used 89 vCPU-minutes."]}}